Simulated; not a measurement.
{"formula": "AgBF4", "space_group": "Pnma", "property": "spin–orbit splittings at the band edges", "method": {"name": "r²SCAN with spin–orbit coupling", "program": "dft", "known_error": "In our tests on 11 semiconductors with no atom heavier than tellurium, r²SCAN's split-off energies were typically 5% under the measured ones (in Carrier and Wei, arXiv:cond-mat/0403409), while its gaps are usually too narrow, and its spin splittings have had only one test against measurement (Sakano et al., arXiv:1205.3005)."}, "notes": ["The bands, and so the gap, were made self-consistent with spin–orbit coupling, with no atom moved.", "The crystal has an inversion, which with time reversal keeps every level twofold, so no band's spins are split.", "The remaining notes are on the crystal's structure and ground state.", "r²SCAN puts Cu's and Ag's filled d levels too high, so such a compound's gap is typically 1 to 2 eV too narrow, and can close."], "structure": {"cell": {"a": 8.016, "b": 5.25, "c": 6.709}, "sites": [["Ag", "4c", 0.1792, 0.25, 0.1675], ["B", "4c", 0.0665, 0.25, 0.6847], ["F", "4c", 0.2008, 0.25, 0.5523], ["F", "4c", 0.4153, 0.25, 0.9164], ["F", "8d", 0.0767, 0.0321, 0.8076]], "relaxed_in": "r²SCAN", "starting_structure": "a measured one from the Crystallography Open Database"}, "values": {"r²SCAN_gap_without_the_coupling_eV": 3.7, "r²SCAN_gap_with_the_coupling_eV": 3.58, "valence_top_at": "Γ", "conduction_bottom_at": "Γ", "valence_spin_splitting_meV": 0, "valence_spin_splitting_coefficient_α_eV_Å": 0, "conduction_spin_splitting_meV": 0, "conduction_spin_splitting_coefficient_α_eV_Å": 0}, "ground_state": {"method": "r²SCAN", "program": "dft", "energy_above_hull_meV_per_atom": 0, "magnetic_order": "none"}, "notes_on_the_results": {"notes": ["Without the coupling, neither edge is a threefold level that lies clear of the other bands, so no split-off energy is given."]}, "run_times": {"this_property": ["r²SCAN+SOC single point with band energies (24 atoms, 36 k-points, with a search for the band edges): 5.4 min on 16 vCPUs (AMD EPYC)."]}}